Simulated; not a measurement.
{"formula": "KMoO(P2O7)", "space_group": "P2_1/c", "property": "relaxed structure and formation energy", "method": {"name": "r²SCAN+U (U = 2.7 eV on Mo)", "program": "dft", "known_error": "On oxides and halides with a U in our tests, it missed measured formation enthalpies by 0.03 eV per atom and volumes by 1% on average. Its competing phases and elements may have used any of our builds. Put on one zero, their energies agreed within 0.13 meV per atom in nine of ten, but about one magnetic run in fifty ended in another state."}, "notes": ["A learned potential took the relaxation's first steps, and DFT finished it. No distortion of lower symmetry was looked for, except any that an order of spins or orbitals brings, so the crystal may be unstable against one.", "The hull is built from a list of measured and predicted phases of these elements, in the same method. Most of those were relaxed by a learned potential and then loosely by DFT, which in a few left the potential's cell as it was.", "The energies of the metals with a U, and of O₂, F₂ and Cl₂, each have a shift that is fitted to measured formation enthalpies.", "A label such as P1 counts that element's sites, in the structure's order.", "The formation energy is relative to bcc K, Mo's fitted energy, black P (measured enthalpies usually start from red P or else from white P, which lies higher) and O₂'s fitted energy.", "Our list of phases has no other structure of this formula, so none was compared.", "Its gap is called direct or indirect in the zone of the magnetic cell, which is twice as large as the crystal's primitive cell and folds its bands.", "The gap in r²SCAN+U may be too narrow, but a U on Mo or W can also open a gap in a crystal that is really a metal.", "r²SCAN+U can choose the wrong magnetic order, or give one to a crystal that really has none.", "A U can give moments to a compound with one d electron that really has none, as it does the metal SrVO₃, and VO₂, whose ions really pair."], "caution": "Some of these results are doubtful; see the notes after them.", "structure": {"cell": {"a": 5.087, "b": 11.756, "c": 12.546, "beta": 112.85}, "sites": [["K", "4e", 0.1743, 0.1325, 0.449], ["Mo", "4e", 0.4064, 0.1191, 0.1669], ["P", "4e", 0.1118, 0.0638, 0.865], ["P", "4e", 0.1168, 0.6936, 0.8516], ["O", "4e", 0.0418, 0.2116, 0.1147], ["O", "4e", 0.0693, 0.1749, 0.7854], ["O", "4e", 0.1451, 0.5868, 0.9179], ["O", "4e", 0.1864, 0.5289, 0.6457], ["O", "4e", 0.2417, 0.5283, 0.3155], ["O", "4e", 0.2989, 0.1052, 0.9833], ["O", "4e", 0.407, 0.7369, 0.8571], ["O", "4e", 0.4904, 0.133, 0.3094]], "relaxed_in": "r²SCAN+U (U = 2.7 eV on Mo)", "before_relaxation": {"source": "a measured one from the Crystallography Open Database", "space_group": "P2_1/c", "cell": {"a": 5.086, "b": 11.72, "c": 12.488, "beta": 113.12}, "sites": [["K", "4e", 0.171, 0.1326, 0.4471], ["Mo", "4e", 0.4042, 0.1195, 0.166], ["P", "4e", 0.1122, 0.0631, 0.8637], ["P", "4e", 0.1193, 0.694, 0.8527], ["O", "4e", 0.0417, 0.2122, 0.1137], ["O", "4e", 0.0679, 0.1745, 0.7839], ["O", "4e", 0.1511, 0.5869, 0.9201], ["O", "4e", 0.1854, 0.5273, 0.6484], ["O", "4e", 0.2468, 0.5273, 0.3138], ["O", "4e", 0.2987, 0.1045, 0.9827], ["O", "4e", 0.4084, 0.7374, 0.8594], ["O", "4e", 0.4922, 0.1358, 0.3092]]}}, "values": {"formation_energy_eV_per_atom": -2.394, "energy_above_hull_meV_per_atom": 0, "band_gap_eV": 2.66, "gap_is_direct": false, "least_direct_gap_eV": 2.68, "density_g_per_cm3": 3.12, "volume_Å3_per_atom": 14.4, "magnetic_order": "antiferromagnetic", "kind_of_order_is_decided_in_this_method": true, "net_moment_μB_per_formula_unit": 0.0, "dimensions_of_bonding": 3, "is_polar": false, "nearest_neighbours_Å": {"P–O": 1.48, "Mo–O": 1.68, "K–O": 2.6}, "neighbours": {"K": "10 O at 2.60 to 3.40 Å", "Mo": "6 O (1 at 1.68 and 5 at 2.02 to 2.16 Å) [MoO₆ octahedron, uneven bonds, angles 81 to 98°]", "P1 and P2": "4 O at 1.48 to 1.62 Å", "O1, O5 and O6": "1 P at 1.50 to 1.53 Å, 1 Mo at 2.02 to 2.16 Å (P–O–Mo 145 to 152°) and 1 K at 3.04 to 3.40 Å", "O2": "2 P at 1.61 and 1.62 Å (131° apart) and 1 K at 2.96 Å", "O3": "1 P at 1.48 Å and 3 K (1 at 2.60, 1 at 2.80 and 1 at 3.25 Å)", "O4": "1 P at 1.53 Å and 1 Mo at 2.03 Å (P–O–Mo 136°)", "O7": "1 P at 1.54 Å, 1 Mo at 2.02 Å (P–O–Mo 140°) and 1 K at 2.82 Å", "O8": "1 Mo at 1.68 Å and 2 K at 2.80 and 3.23 Å"}, "shortest_distances_of_other_pairs_Å": {"K–P": 3.44, "K–Mo": 3.86}, "lowest_mixture_of_other_formulas": [{"formula": "KMo2O2(PO4)(P2O7)", "space_group": "C2/c", "share_of_atoms": 0.792, "formation_energy_eV_per_atom": -2.345, "structure_is_from": "the Materials Project"}, {"formula": "KPO3", "space_group": "P2_1/c", "share_of_atoms": 0.208, "formation_energy_eV_per_atom": -2.539, "structure_is_from": "the Materials Project"}], "energy_above_that_mixture_meV_per_atom": -9}, "measured": ["Measured at an unlisted temperature: a = 5.086 Å, b = 11.720 Å, c = 12.488 Å and β = 113.12° (Gueho et al., Zeitschrift für anorganische und allgemeine Chemie, 1992; COD 1001517). The relaxed volume is 1.0% larger. In the measured cell, the relaxed fractional coordinates put every atom within 0.05 Å of its measured place.", "Measured: volume 14.26 Å³/atom (diffraction)."], "notes_on_the_results": {"notes": ["The lowest orders that were compared lie within 1 meV per magnetic atom of each other, so in this method the crystal would order only below about 10 K, if at all, unless other pairs of spins couple more strongly.", "Through its 6 O, Mo shares corners with 5 P. Through its 4 O, P1 shares corners with 3 Mo and 1 P (P–O–P 131°). Through its 4 O, P2 shares corners with 2 Mo and 1 P (P–O–P 131°). That count leaves out K.", "The relaxed crystal is itself among the listed phases, one from the Materials Project, and the Materials Project or the COD lists a sample in its space group.", "Occupations of the d shells' natural orbitals, out of 1 for each spin, with U = 2.7 eV on Mo: Mo, majority 0.98, 0.41, 0.37, 0.36, 0.32 and minority 0.38, 0.32, 0.31, 0.30, 0.15.", "The electrons with a U may settle in several states, and this is the lowest that a search found in this cell."]}, "run_times": {"relaxation_and_ground_state": ["The learned potential PET-MAD, first guess at the structure, which DFT may not use (48 atoms): 21 s on 4 vCPUs (Intel Xeon).", "r²SCAN+U single point, 21 runs (spin-polarised): from 15 s (48 atoms, 12 k-points, light settings) to 1.7 min (48 atoms, 72 k-points) on 16 vCPUs (AMD EPYC), summing to 11 min.", "r²SCAN+U single point (48 atoms, 12 k-points, light settings): 23 s on 4 vCPUs (AMD EPYC).", "r²SCAN+U search for the lowest filling of the orbitals (48 atoms, 4 k-points, spin-polarised, light settings): 2.2 min on 4 vCPUs (AMD EPYC).", "r²SCAN+U search for the lowest filling of the orbitals (96 atoms, 4 k-points, spin-polarised, light settings): 39 s on 16 vCPUs (AMD EPYC).", "r²SCAN+U relaxation (48 atoms, 12 k-points, spin-polarised, 10 steps): 58 s on 16 vCPUs (AMD EPYC).", "r²SCAN+U single point with band energies, 2 runs (96 atoms, 36 k-points, spin-polarised): 3.0 min (bands at 26 k-points) and 4.2 min (bands at 37 k-points) on 16 vCPUs (AMD EPYC).", "Together these used 5.5 vCPU-hours."]}}